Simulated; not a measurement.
{"formula": "SrIrPdAl2", "space_group": "P4/nmm", "property": "relaxed structure and formation energy", "method": {"name": "r²SCAN", "program": "our DFT code", "known_error": "On alloys and other crystals with few anions or none in our tests, it missed measured formation enthalpies by 0.05 eV per atom and volumes by 1.5% on average. Its competing phases and elements may have used any of our builds. Put on one zero, their energies agreed within 0.13 meV per atom in nine of ten, but about one magnetic run in fifty ended in another state."}, "notes": ["A learned potential took the relaxation's first steps, and DFT finished it. No distortion of lower symmetry was looked for, except any that an order of spins or orbitals brings, so the crystal may be unstable against one.", "The values with spin–orbit coupling rest on a further run, with no atom moved. All the others leave it out. In our tests on six compounds, our DFT code and VASP differed by 0.01 eV per atom on average in the coupling's effect on the formation energy.", "The hull is built from a list of measured and predicted phases of these elements, in the same method. Most of those were relaxed by a learned potential and then loosely by DFT, which in a few left the potential's cell as it was.", "In our tests the cohesive energies of 22 transition metals missed by 0.4 eV per atom on average, and a compound carries its elements' errors in proportion.", "The states at the Fermi level are averaged over about 0.1 eV.", "A label such as Al1 counts that element's sites, in the structure's order.", "The formation energy is relative to fcc Sr (ferromagnetic in r²SCAN, unlike the real metal; the moments lower that metal by about 8 meV per Sr atom), fcc Ir, fcc Pd (ferromagnetic in r²SCAN, unlike the real metal; the moments lower that metal by about 10 meV per Pd atom) and fcc Al.", "Our list of phases has no other structure of this formula, so none was compared."], "structure": {"origin_choice": 2, "cell": {"a": 4.36, "c": 10.204}, "sites": [["Sr", "2c", 0.25, 0.25, 0.2496], ["Ir", "2c", 0.25, 0.25, 0.6285], ["Pd", "2a", 0.75, 0.25, 0], ["Al", "2b", 0.75, 0.25, 0.5], ["Al", "2c", 0.25, 0.25, 0.8755]], "relaxed_in": "r²SCAN", "before_relaxation": {"source": "a calculated one from the Open Quantum Materials Database", "space_group": "P4/nmm", "origin_choice": 2, "cell": {"a": 4.393, "c": 10.219}, "sites": [["Sr", "2c", 0.25, 0.25, 0.2494], ["Ir", "2c", 0.25, 0.25, 0.6283], ["Pd", "2a", 0.75, 0.25, 0], ["Al", "2b", 0.75, 0.25, 0.5], ["Al", "2c", 0.25, 0.25, 0.875]]}}, "values": {"formation_energy_eV_per_atom": -0.784, "energy_above_hull_meV_per_atom": 40, "cohesive_energy_eV_per_atom": 4.83, "band_gap_eV": 0.0, "states_at_fermi_level_per_eV_per_atom": 0.46, "unenhanced_sommerfeld_coefficient_mJ_per_K2_per_mol_of_atoms": 1.09, "density_g_per_cm3": 7.54, "volume_Å3_per_atom": 19.4, "magnetic_order": "none", "formation_energy_with_spin_orbit_eV_per_atom": -0.771, "band_gap_with_spin_orbit_eV": 0.0, "states_at_fermi_level_with_spin_orbit_per_eV_per_atom": 0.47, "dimensions_of_bonding": 3, "is_polar": false, "nearest_neighbours_Å": {"Ir–Al": 2.52, "Pd–Al": 2.52, "Sr–Ir": 3.32}, "neighbours": {"Sr": "4 Ir at 3.32 Å, 8 Al (4 at 3.34 and 4 at 3.36 Å) and 4 Pd at 3.35 Å", "Ir": "5 Al (1 at 2.52 and 4 at 2.54 Å) and 4 Sr at 3.32 Å", "Pd": "4 Al at 2.52 Å, 4 Pd at 3.08 Å and 4 Sr at 3.35 Å [distorted cuboctahedron]", "Al1": "4 Ir at 2.54 Å, 4 Al at 3.08 Å and 4 Sr at 3.36 Å", "Al2": "1 Ir at 2.52 Å, 4 Pd at 2.52 Å and 4 Sr at 3.34 Å"}, "lowest_mixture_of_other_formulas": [{"formula": "IrAl", "space_group": "Pm-3m", "share_of_atoms": 0.32, "formation_energy_eV_per_atom": -1.037, "structure_is_from": "the Materials Project"}, {"formula": "Sr2Pd2Al", "space_group": "C2/c", "share_of_atoms": 0.3, "formation_energy_eV_per_atom": -0.692, "structure_is_by_analogy": true}, {"formula": "Sr2Pd4Al5", "space_group": "Pnma", "share_of_atoms": 0.22, "formation_energy_eV_per_atom": -0.77, "structure_is_from": "the Materials Project"}, {"formula": "SrIrAl2", "space_group": "Cmcm", "share_of_atoms": 0.16, "formation_energy_eV_per_atom": -0.721, "structure_is_by_analogy": true}], "energy_above_that_mixture_meV_per_atom": 40}, "notes_on_the_results": {"notes": ["The Sr₂Pd₂Al in the mixture lies 5 meV per atom below a measured form, which is in space group Fdd2 (COD 1561386).", "No lower state came from starting with parallel or opposed spins."]}, "run_times": {"relaxation_and_ground_state": ["The learned potential PET-MAD, first guess at the structure, which DFT may not use (10 atoms): 11 s on 4 vCPUs (AMD EPYC).", "Our DFT code, r²SCAN single point, 8 runs (10 atoms): from 9 s (192 k-points, light settings) to 23 s (192 k-points, spin-polarised, light settings) on 4 vCPUs (AMD EPYC), summing to 1.8 min.", "Our DFT code, r²SCAN single point, 4 runs (20 atoms, spin-polarised, light settings): from 7 s (98 k-points) to 15 s (96 k-points) on 16 vCPUs (AMD EPYC), summing to 48 s.", "Our DFT code, r²SCAN relaxation (10 atoms, 196 k-points, 6 steps): 12 s on 4 vCPUs (AMD EPYC).", "Our DFT code, r²SCAN relaxation (10 atoms, 432 k-points, 5 steps): 14 s on 16 vCPUs (AMD EPYC).", "Our DFT code, r²SCAN single point with band energies (10 atoms, 256 k-points, bands at 115 k-points): 8 s on 16 vCPUs (AMD EPYC).", "Our DFT code, r²SCAN single point with density of states (10 atoms, 147 k-points, 1,176-point k-mesh for the density of states): 7 s on 16 vCPUs (AMD EPYC).", "Our DFT code, r²SCAN+SOC single point with density of states (10 atoms, 147 k-points, 1,176-point k-mesh for the density of states): 20 s on 16 vCPUs (AMD EPYC).", "Together these used 35 vCPU-minutes."]}}